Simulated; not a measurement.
{"formula": "Tl3Ce3FeSe8", "space_group": "R-3m", "property": "magnetic ground state among collinear orders", "method": {"name": "r²SCAN+rVV10", "program": "dft", "known_error": "On compounds of Ce, Yb and the actinides in our tests, it told rightly whether a magnet has a net moment or is an antiferromagnet in 29 of 41, and gave moments to 30 of 43 that have no magnetic order. Its competing phases and elements may have used any of our builds. Put on one zero, their energies agreed within 0.13 meV per atom in nine of ten, but about one magnetic run in fifty ended in another state."}, "notes": ["The moments are spins alone, and a site's is that within a sphere whose radius is about 0.4 of its atom's shortest bond.", "A label such as Se2 counts that element's sites, in the structure's order.", "The values with spin–orbit coupling rest on a further run, with no atom moved and the spins started along c. All the others leave it out. A small change in Ce's spin doesn't show that the coupling matters little.", "r²SCAN leaves the 4f electron of trivalent Ce at the Fermi level, which can make an insulator a metal. A partly filled 4f shell has several states in r²SCAN, and a calculation can end in one that is up to 0.1 eV per atom above the lowest.", "Plain r²SCAN's moments in the antiferromagnetic metals that we tested were about right where the measured ones are large, but 1 to 2 μB too high where those are about 2 μB or less. Plain r²SCAN also gives moments, small or large, to many metals that have no magnetic order.", "Without a U, r²SCAN+rVV10 can turn an insulating sulfide or selenide with moments into a metal, as r²SCAN did GaV₄S₈ in our tests, though most such metals had no gap in HSE06 either.", "The moment on Ce is the spin alone, without the orbital moment, which opposes the spin and is usually larger."], "caution": "Some of these results are doubtful; see the notes after them.", "values": {"magnetic_order": "antiferromagnetic", "kind_of_order_is_decided_in_this_method": false, "net_moment_μB_per_formula_unit": 0.0, "site_moments_μB": {"Ce": [0.75, -0.75], "Fe": [3.84, -3.84], "Se2": [0.07, -0.07]}, "with_spin_orbit": {"sizes_of_spin_moments_μB": {"Ce": 0.73, "Fe": 3.84}}, "without_it_on_the_same_k_points": {"sizes_of_spin_moments_μB": {"Ce": 0.73, "Fe": 3.84}}, "list_of_orders": [{"order": "the ground state's order (spins opposed in none of the Ce–Ce pairs at 4.15 Å, all at 8.05 Å and none of the Ce–Fe pairs at 4.15 Å)", "energy_meV_per_magnetic_atom": -0.8}, {"order": "parallel spins", "energy_meV_per_magnetic_atom": 0}, {"order": "spins opposed in none of the Ce–Ce pairs at 4.15 Å, all at 8.05 Å and all of the Ce–Fe pairs at 4.15 Å", "energy_meV_per_magnetic_atom": 1.9}, {"order": "Ce opposed to Fe (spins opposed in none of the Ce–Ce pairs at 4.15 Å, none at 8.05 Å and all of the Ce–Fe pairs at 4.15 Å)", "energy_meV_per_magnetic_atom": 4.5}]}, "structure": {"cell": {"a": 8.308, "c": 23.066}, "sites": [["Tl", "9d", 0.5, 0, 0.5], ["Ce", "9e", 0.5, 0, 0], ["Fe", "3a", 0, 0, 0], ["Se", "6c", 0, 0, 0.2618], ["Se", "18h", 0.1531, 0.8469, 0.0655]], "relaxed_in": "r²SCAN+rVV10", "starting_structure": "a calculated one from the Alexandria database"}, "ground_state": {"method": "r²SCAN+rVV10", "program": "dft", "energy_above_hull_meV_per_atom": 104}, "notes_on_the_results": {"notes": ["By their coarse meshes of k-points, the list's energies can be several meV off.", "The magnetic order is undecided, since the lowest states are too close to rank with confidence. One of them has a net moment of 7.0 μB per formula unit, and the values are for another. Fe spins are parallel out to 8.31 Å, and opposed in all of the Fe–Fe pairs at 9.06 Å and in all at 12.29 Å. Ce spins are parallel out to 7.20 Å, and opposed in all of the Ce–Ce pairs at 8.05 Å and in none at 8.31 Å. The spins form alternating (001) layers, 7.7 Å apart.", "This is the lowest state found from 11 collinear starts. The list's distances and energies, per Ce or Fe atom, are from rougher runs with fewer k-points, on the structure relaxed from parallel spins. With the full k-points, and relaxed only where that promised a gain, this state lies 0.8 meV per Ce or Fe atom below parallel spins. Relaxing this order promised next to no gain, so its structure is the one to which the parallel start relaxed. The list leaves out further states, from +3.2 up.", "The ground state's Fermi level lies less than 0.1 eV below a gap of about 0.3 eV, with 2 holes between them for every 30 atoms.", "Spin–orbit coupling takes the ground state's density of states at the Fermi level from 0.93 to 1.12 per eV per atom. So large a change may come from a sharp peak, and is then unreliable."]}}